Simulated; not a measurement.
{"formula": "La4CuAu3", "space_group": "Pmm2", "property": "electric field gradients and quadrupole couplings", "method": {"name": "r²SCAN", "program": "dft", "known_error": "These runs use's own PAW data, which differ from the ground state's."}, "notes": ["The gradients are for atoms at rest. Vzz is the tensor's principal value of largest size. A coupling is the size of eQVzz/h, for the isotope's tabulated quadrupole moment Q (Stone, IAEA, INDC(NDS)-0833, 2021). A site's number counts its element's sites in the structure's order.", "Spin–orbit coupling is left out, which can move the gradients at and beside Au. In our tests it moved some heavy elements' by next to nothing, and Bi's in Bi₂Se₃ by over half."], "caution": "Some of these results are doubtful; see the notes after them.", "structure": {"cell": {"a": 3.985, "b": 4.759, "c": 11.465}, "sites": [["La", "1a", 0, 0, 0], ["La", "1b", 0, 0.5, 0.2752], ["La", "1c", 0.5, 0, 0.5076], ["La", "1d", 0.5, 0.5, 0.7728], ["Cu", "1a", 0, 0, 0.7162], ["Au", "1b", 0, 0.5, 0.5611], ["Au", "1c", 0.5, 0, 0.2261], ["Au", "1d", 0.5, 0.5, 0.0521]], "relaxed_in": "r²SCAN", "starting_structure": "a calculated one from the Alexandria database"}, "values": {"sites": {"La1": {"Vzz_1e21_V_per_m2": -5.03, "asymmetry": 0.47, "isotope": "139La", "quadrupole_coupling_size_MHz": 25.1, "highest_NQR_line_MHz": 5.25}, "La2": {"Vzz_1e21_V_per_m2": -4.05, "asymmetry": 0.1, "isotope": "139La", "quadrupole_coupling_size_MHz": 20.2, "highest_NQR_line_MHz": 4.31}, "La3": {"Vzz_1e21_V_per_m2": -5.21, "asymmetry": 0.46, "isotope": "139La", "quadrupole_coupling_size_MHz": 25.9, "highest_NQR_line_MHz": 5.44}, "La4": {"Vzz_1e21_V_per_m2": 3.59, "asymmetry": 0.56, "isotope": "139La", "quadrupole_coupling_size_MHz": 17.9, "highest_NQR_line_MHz": 3.71}, "Cu": {"Vzz_1e21_V_per_m2": 3.08, "asymmetry": 0.21, "isotope": "63Cu", "quadrupole_coupling_size_MHz": 16.4, "highest_NQR_line_MHz": 8.24}, "Au1": {"Vzz_1e21_V_per_m2": 23.4, "asymmetry": 0.02, "Vzz_axis": "along a", "isotope": "197Au", "quadrupole_coupling_size_MHz": 309, "highest_NQR_line_MHz": 154}, "Au2": {"Vzz_1e21_V_per_m2": 20.1, "asymmetry": 0.57, "Vzz_axis": "along a", "isotope": "197Au", "quadrupole_coupling_size_MHz": 265, "highest_NQR_line_MHz": 140}, "Au3": {"Vzz_1e21_V_per_m2": 19.3, "asymmetry": 0.43, "Vzz_axis": "along a", "isotope": "197Au", "quadrupole_coupling_size_MHz": 256, "highest_NQR_line_MHz": 132}}}, "ground_state": {"method": "r²SCAN", "program": "dft", "energy_above_hull_meV_per_atom": 11, "magnetic_order": "none"}, "notes_on_the_results": {"notes": ["By Löwdin's projections in the DFT code, Au1's d orbitals hold 9.55 electrons, and dxy + dx²−y² − (dxz + dyz)/2 − dz² is −0.01, with z along the axis of Vzz; Au2's d orbitals hold 9.56 electrons, and dxy + dx²−y² − (dxz + dyz)/2 − dz² is −0.01, with z along the axis of Vzz; Au3's d orbitals hold 9.56 electrons, and dxy + dx²−y² − (dxz + dyz)/2 − dz² is −0.02, with z along the axis of Vzz. These counts move charge from anions to cations, so they compare only between sites with like neighbours, and to about 0.03 electron. A positive imbalance makes Vzz more positive, but uneven p orbitals, which aren't counted, often outweigh it.", "The gradient at Au1, Au2 and Au3 is less sure than the known error says. Those of linear gold(I) were 11 to 38% too small, and those of square-planar gold(III) up to 1.9 mm/s off, most of all where the measured one is near zero.", "At La1, La2, La3, La4 and Cu, a coarser mesh of k-points may change the gradient by up to a quarter, or by 0.04 × 10²¹ V/m² where it is small."]}, "run_times": {"this_property": ["r²SCAN single point with electric field gradients (8 atoms, 1,800 k-points): 48 s on 16 vCPUs (Intel Xeon).", "r²SCAN single point with electric field gradients on a coarser k-mesh as a check (8 atoms, 864 k-points): 3.0 min on 4 vCPUs (Intel Xeon).", "r²SCAN single point (8 atoms, 432 k-points): 78 s on 4 vCPUs (AMD EPYC).", "Together these used 30 vCPU-minutes."]}}